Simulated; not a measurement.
{"formula": "Mg2Sn3O8", "space_group": "C2/m", "property": "infrared spectrum", "method": {"name": "r²SCAN, from the harmonic vibrations at Γ and the Born charges", "program": "dft", "known_error": "In our tests of r²SCAN on 200 measured infrared and Raman lines of 41 crystals, half of the frequencies were within 1.6% and nine in ten within 7%, soft ones worst, but no intensity was compared with a measurement."}, "notes": ["By symmetry, the optical modes are 10Ag + 8Bg, seen in Raman spectra alone; and 7Au + 11Bu, seen in infrared spectra alone.", "Only a few kinds of bond are examined in naming a mode's motion, so it may also stretch others.", "The lines are at their harmonic, transverse frequencies. Stability away from Γ wasn't calculated. Intensities are areas, averaged over directions and for a mole of the formula as it's written. A relative one has the largest as 100, and is null where symmetry forbids the line. Brackets give the direction of the field that is absorbed. Only the main shares of the kinetic energy are given.", "The values leave out spin–orbit coupling.", "The remaining notes are on the crystal's structure and ground state.", "The gap in r²SCAN is typically 20 to 30% too narrow, by our tests."], "structure": {"cell": {"a": 10.017, "b": 6.127, "c": 5.353, "beta": 100.27}, "sites": [["Mg", "4i", 0.2951, 0, 0.9226], ["Sn", "2a", 0, 0, 0], ["Sn", "4h", 0, 0.2576, 0.5], ["O", "4i", 0.1046, 0, 0.364], ["O", "4i", 0.3946, 0, 0.6333], ["O", "8j", 0.124, 0.2271, 0.8625]], "relaxed_in": "r²SCAN", "starting_structure": "a calculated one from the Materials Project"}, "values": {"infrared_active_lines": 18, "strongest_line_cm-1": 458, "its_intensity_km_per_mol": 1639, "total_intensity_km_per_mol": 7867, "highest_polar_longitudinal_frequency_cm-1": 712, "lines": [{"frequency_cm-1": 121, "symmetry": "Bg", "relative_intensity": null, "raman_active": true, "kinetic_energy": "Sn 91%"}, {"frequency_cm-1": 146, "symmetry": "Bu (⊥ b)", "relative_intensity": 0, "raman_active": false, "kinetic_energy": "Sn 90%"}, {"frequency_cm-1": 166, "symmetry": "Au (∥ b)", "relative_intensity": 0, "raman_active": false, "kinetic_energy": "Sn 76%"}, {"frequency_cm-1": 182, "symmetry": "Bg", "relative_intensity": null, "raman_active": true, "kinetic_energy": "Sn 90%"}, {"frequency_cm-1": 205, "symmetry": "Ag", "relative_intensity": null, "raman_active": true, "kinetic_energy": "O 50%, Mg 48%"}, {"frequency_cm-1": 228, "symmetry": "Bu (⊥ b)", "relative_intensity": 15, "raman_active": false, "kinetic_energy": "Mg 53%, Sn 40%"}, {"frequency_cm-1": 232, "symmetry": "Au (∥ b)", "relative_intensity": 1, "raman_active": false, "kinetic_energy": "Mg 61%, Sn 31%"}, {"frequency_cm-1": 262, "symmetry": "Ag", "relative_intensity": null, "raman_active": true, "kinetic_energy": "Mg 57%, O 43%", "motion": "stretches Mg–O"}, {"frequency_cm-1": 262, "symmetry": "Bu (⊥ b)", "relative_intensity": 42, "raman_active": false, "kinetic_energy": "O 68%, Mg 20%"}, {"frequency_cm-1": 267, "symmetry": "Bg", "relative_intensity": null, "raman_active": true, "kinetic_energy": "O 82%", "motion": "stretches Mg–O"}, {"frequency_cm-1": 277, "symmetry": "Ag", "relative_intensity": null, "raman_active": true, "kinetic_energy": "Sn 59%, Mg 30%"}, {"frequency_cm-1": 305, "symmetry": "Bu (⊥ b)", "relative_intensity": 3, "raman_active": false, "kinetic_energy": "Sn 46%, O 32%, Mg 22%"}, {"frequency_cm-1": 327, "symmetry": "Au (∥ b)", "relative_intensity": 37, "raman_active": false, "kinetic_energy": "O 85%", "motion": "stretches Mg–O"}, {"frequency_cm-1": 330, "symmetry": "Bg", "relative_intensity": null, "raman_active": true, "kinetic_energy": "Mg 79%, O 17%", "motion": "stretches Mg–O"}, {"frequency_cm-1": 351, "symmetry": "Bu (⊥ b)", "relative_intensity": 26, "raman_active": false, "kinetic_energy": "Mg 51%, O 37%"}, {"frequency_cm-1": 357, "symmetry": "Ag", "relative_intensity": null, "raman_active": true, "kinetic_energy": "Mg 58%, Sn 26%, O 16%"}, {"frequency_cm-1": 390, "symmetry": "Ag", "relative_intensity": null, "raman_active": true, "kinetic_energy": "O 97%"}, {"frequency_cm-1": 396, "symmetry": "Bu (⊥ b)", "relative_intensity": 45, "raman_active": false, "kinetic_energy": "O 64%, Sn 21%, Mg 15%"}, {"frequency_cm-1": 407, "symmetry": "Bg", "relative_intensity": null, "raman_active": true, "kinetic_energy": "O 98%", "motion": "stretches Sn–O"}, {"frequency_cm-1": 414, "symmetry": "Bg", "relative_intensity": null, "raman_active": true, "kinetic_energy": "O 98%", "motion": "stretches Sn–O"}, {"frequency_cm-1": 416, "symmetry": "Au (∥ b)", "relative_intensity": 36, "raman_active": false, "kinetic_energy": "O 94%", "motion": "stretches Sn–O"}, {"frequency_cm-1": 419, "symmetry": "Bu (⊥ b)", "relative_intensity": 58, "raman_active": false, "kinetic_energy": "O 84%", "motion": "stretches Sn–O"}, {"frequency_cm-1": 458, "symmetry": "Au (∥ b)", "relative_intensity": 100, "raman_active": false, "kinetic_energy": "O 87%", "motion": "stretches Sn–O"}, {"frequency_cm-1": 475, "symmetry": "Ag", "relative_intensity": null, "raman_active": true, "kinetic_energy": "O 99%", "motion": "stretches Sn–O"}, {"frequency_cm-1": 482, "symmetry": "Bu (⊥ b)", "relative_intensity": 55, "raman_active": false, "kinetic_energy": "O 75%, Sn 17%", "motion": "stretches Sn–O"}, {"frequency_cm-1": 495, "symmetry": "Ag", "relative_intensity": null, "raman_active": true, "kinetic_energy": "O 92%", "motion": "stretches Sn–O"}, {"frequency_cm-1": 514, "symmetry": "Au (∥ b)", "relative_intensity": 0, "raman_active": false, "kinetic_energy": "O 91%", "motion": "stretches Sn–O"}, {"frequency_cm-1": 521, "symmetry": "Bg", "relative_intensity": null, "raman_active": true, "kinetic_energy": "O 95%", "motion": "stretches Sn–O"}, {"frequency_cm-1": 540, "symmetry": "Bu (⊥ b)", "relative_intensity": 8, "raman_active": false, "kinetic_energy": "O 94%", "motion": "stretches Sn–O"}, {"frequency_cm-1": 587, "symmetry": "Ag", "relative_intensity": null, "raman_active": true, "kinetic_energy": "O 98%", "motion": "stretches Sn–O"}, {"frequency_cm-1": 591, "symmetry": "Bu (⊥ b)", "relative_intensity": 4, "raman_active": false, "kinetic_energy": "O 90%", "motion": "stretches Sn–O"}, {"frequency_cm-1": 593, "symmetry": "Bg", "relative_intensity": null, "raman_active": true, "kinetic_energy": "O 96%", "motion": "stretches Sn–O"}, {"frequency_cm-1": 598, "symmetry": "Au (∥ b)", "relative_intensity": 5, "raman_active": false, "kinetic_energy": "O 98%", "motion": "stretches Sn–O"}, {"frequency_cm-1": 611, "symmetry": "Ag", "relative_intensity": null, "raman_active": true, "kinetic_energy": "O 99%", "motion": "stretches Sn–O"}, {"frequency_cm-1": 613, "symmetry": "Bu (⊥ b)", "relative_intensity": 44, "raman_active": false, "kinetic_energy": "O 92%", "motion": "stretches Sn–O and Mg–O"}, {"frequency_cm-1": 684, "symmetry": "Ag", "relative_intensity": null, "raman_active": true, "kinetic_energy": "O 94%", "motion": "stretches Sn–O and Mg–O"}]}, "ground_state": {"method": "r²SCAN", "program": "dft", "energy_above_hull_meV_per_atom": 90, "magnetic_order": "none"}, "notes_on_the_results": {"notes": ["The Born charges, as means over directions and each element's atoms, are 2.21 for Mg, 3.66 for Sn and −1.93 for O. A line's dipole needn't follow from the mean Born charges, since their principal values run from 2.51 to 4.65 for Sn and from −2.36 to −1.26 for O.", "The remaining notes are on the crystal's structure and ground state.", "Another structure of this formula, one from the Materials Project in space group P6_3mc, lies 24 meV per atom below the crystal."]}, "run_times": {"this_property": ["r²SCAN DFPT Γ-point phonons, permittivity and Born charges with their ground state (13 atoms, 60 k-points, further k-points of its own for the field's response): 23 s on 16 vCPUs (AMD EPYC)."]}}